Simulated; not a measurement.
{"formula": "Mo2CoIr", "space_group": "Pmm2", "property": "Bader charges", "method": {"name": "r²SCAN, with Bader's analysis of the density", "program": "our DFT code", "known_error": "In our tests on over 100 crystals, our DFT code's and VASP's mean charges of an element differed by 0.01 e in the median, and by about 0.3 e at most, in perchlorates, where our DFT code's match a calculation with all the electrons."}, "notes": ["A Bader charge is not an oxidation state: in a salt it's usually smaller, and in an alloy it also counts how the atoms share the space.", "Our own script averages the atoms' charges, and gives any maximum of the density on a bond between two like atoms of a non-metal or metalloid to those atoms.", "Electrons between the atoms, as in an electride, count as an atom's unless the density has a maximum there.", "The values leave out spin–orbit coupling.", "The remaining notes are on the crystal's structure and ground state.", "r²SCAN puts the magnetic metals Cr, Fe and Co too low in energy beside many of their compounds, so one that has been made can seem unstable, most of all where that element is among its competing phases.", "r²SCAN can give a metal moments that are too large, or that the real one lacks, and can choose the wrong order."], "structure": {"cell": {"a": 2.729, "b": 4.361, "c": 4.719}, "sites": [["Mo", "1a", 0, 0, 0], ["Mo", "1b", 0, 0.5, 0.3502], ["Co", "1c", 0.5, 0, 0.4858], ["Ir", "1d", 0.5, 0.5, 0.8351]], "relaxed_in": "r²SCAN", "starting_structure": "a calculated one from the Alexandria database"}, "values": {"mean_charges_e": {"Mo": 0.63, "Co": -0.21, "Ir": -1.05}, "mean_basin_volumes_Å3": {"Mo": 13.4, "Co": 12.1, "Ir": 17.3}}, "ground_state": {"method": "r²SCAN", "program": "our DFT code", "energy_above_hull_meV_per_atom": 95, "magnetic_order": "antiferromagnetic"}, "run_times": {"this_property": ["Our DFT code, r²SCAN single point with Bader charges (8 atoms, 2,048 k-points, spin-polarised): 2.2 min on 16 vCPUs (Intel Xeon)."]}}